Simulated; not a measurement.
{"formula": "CaGeO3", "space_group": "Pnma", "property": "relaxed structure and ground state", "method": {"name": "vdW-DF2", "program": "VASP 6.6.1", "in_general": "The crystal is relaxed with density functional theory in VASP, a plane-wave PAW code, using vdW-DF2, a nonlocal van der Waals functional, with spin. DFT starts from a learned potential's guess (PET-MAD or PET-OMat) where that lies near the starting structure, and from the starting structure too where the guess goes far. A few collinear magnetic orders are tried wherever a moment survives, and the relaxation keeps the starting symmetry unless such an order lowers it. All this is at 0 K, for perfectly ordered crystals, without zero-point energy, spin–orbit coupling or a Hubbard U. VASP gives the energies, forces and stresses, and our own optimiser moves the atoms and the cell, with the stress corrected for the finite cutoff."}, "structure": {"cell": {"a": 5.488, "b": 7.673, "c": 5.413}, "sites": [["Ca", "4c", 0.0463, 0.25, 0.4901], ["Ge", "4a", 0, 0, 0], ["O", "4c", 0.4778, 0.25, 0.5821], ["O", "8d", 0.209, 0.5427, 0.7056]], "relaxed_in": "vdW-DF2", "starting_structure": "a calculated one from the Materials Project", "before_relaxation": {"space_group": "Pnma", "cell": {"a": 5.374, "b": 7.553, "c": 5.332}, "sites": [["Ca", "4c", 0.0399, 0.25, 0.4917], ["Ge", "4a", 0, 0, 0], ["O", "4c", 0.484, 0.25, 0.5737], ["O", "8d", 0.2121, 0.5384, 0.7104]]}}, "values": {"volume_Å3_per_atom": 11.4, "density_g_per_cm3": 4.68, "formation_energy_eV_per_atom": -2.386, "band_gap_eV": 1.65, "least_direct_gap_eV": 1.76, "magnetic_order": "none"}, "notes_on_the_results": {"notes": ["Relaxed CaGeO₃: space group Pnma, 20 atoms in the primitive cell, 11.40 Å³ per atom, 4.68 g/cm³", "Neighbours: Ca has 8 O at 2.35 to 2.68 Å [2 more O at 3.12 to 3.16 Å]. Ge has 6 O (4 at 1.97 and 2 at 1.99 Å) [GeO₆ octahedron]. O1 has 2 Ge at 1.97 Å (153° apart) and 2 Ca at 2.35 and 2.42 Å. O2 has 2 Ge at 1.97 and 1.99 Å (153° apart) and 3 Ca (1 at 2.37, 1 at 2.59 and 1 at 2.68 Å). The shortest Ca–Ge distance is 3.14 Å, Ca–Ca 3.78 Å and Ge–Ge 3.84 Å.", "Formation energy: −2.386 eV per atom, from fcc Ca (space group Fm-3m), Ge (space group Fd-3m) and O₂ molecules.", "Magnetism: no moments survive from a start with parallel spins.", "Band gap (vdW-DF2): 1.65 eV, indirect, from the zone-boundary point k = (0.5, 0, 0.5) to Γ. The least direct gap is 1.76 eV, at Γ. Here k is in the reciprocal axes of the conventional cell."]}, "run_times": {"this_calculation": ["VASP, vdW-DF2 single point, 2 runs (20 atoms): 67 s (24 k-points, spin-polarised, light settings) and 2.5 min (96 k-points) on 32 vCPUs (AMD EPYC).", "The learned potential PET-OMat, finite-difference Hessian to precondition DFT's relaxation (20 atoms): 13 s on 4 vCPUs (AMD EPYC).", "VASP, vdW-DF2 relaxation (20 atoms, 24 k-points, 5 steps): 4.0 min on 32 vCPUs (AMD EPYC).", "VASP, vdW-DF2 single point with band energies (20 atoms, 36 k-points, bands at 87 k-points): 4.9 min on 32 vCPUs (AMD EPYC).", "Together these used 6.7 vCPU-hours."]}}